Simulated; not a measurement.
{"formula": "CsAl(SeO4)2", "space_group": "P-3", "property": "effective masses", "method": {"name": "r²SCAN without spin–orbit coupling or phonons, as the bare bands' conductivity masses, averaged over each edge's carriers at 300 K", "program": "The DFT code and BoltzTraP2 26.3.1", "known_error": "We have no test on bands as narrow as its holes', whose masses depend strongly on the functional, and whose real carriers often hop as small polarons, while in our tests the electrons' masses of 12 semiconductors were 8% off HSE06's."}, "notes": ["A carrier's mass is the harmonic mean over directions.", "The distance to the next band is the least at one k-point, among the states within 0.1 eV of the edge.", "The remaining notes are on the crystal's structure and ground state.", "The gap in r²SCAN is typically 20 to 30% too narrow, by our tests."], "structure": {"cell": {"a": 4.942, "c": 9.059}, "sites": [["Cs", "1a", 0, 0, 0], ["Al", "1b", 0, 0, 0.5], ["Se", "2d", "1/3", "2/3", 0.3186], ["O", "2d", "1/3", "2/3", 0.14], ["O", "6g", 0.0435, 0.3285, 0.3763]], "relaxed_in": "r²SCAN", "starting_structure": "a calculated one, made by putting other elements into a structure from the Materials Project or the Crystallography Open Database and relaxing it with the learned potential PET-OMat"}, "values": {"electron_mass_mₑ": 0.66, "electron_masses_by_direction_mₑ": {"in the ab plane": 0.59, "along c": 0.85}, "electron_density_of_states_mass_mₑ": 0.65, "effective_density_of_conduction_states_at_300_K_per_cm3": 1.3e+19, "conduction_bottom_at": "Γ", "distance_to_the_next_conduction_band_eV": 0.83, "hole_mass_mₑ": 4.7, "hole_masses_by_direction_mₑ": {"in the ab plane": 5.8, "along c": 3.5}, "hole_density_of_states_mass_mₑ": 6.6, "effective_density_of_valence_states_at_300_K_per_cm3": 4.2e+20, "valence_top_at": "A", "distance_to_the_next_valence_band_eV": 0.0}, "ground_state": {"method": "r²SCAN", "program": "dft", "energy_above_hull_meV_per_atom": 0, "magnetic_order": "none"}, "notes_on_the_results": {"notes": ["Two bands meet at the valence top, to within 5 meV."]}, "run_times": {"this_property": ["r²SCAN single point with band energies, 2 runs (12 atoms, 75 k-points): 12 s (bands at 58 k-points) and 22 s (bands at 83 k-points) on 4 vCPUs (Intel Xeon).", "r²SCAN single point with band energies, 3 runs (12 atoms, 75 k-points): from 5 s (bands at 145 k-points) to 7 s (bands at 320 k-points) on 16 vCPUs (AMD EPYC), summing to 17 s.", "BoltzTraP2, band interpolation and Boltzmann transport (12 atoms, 5 bands, 250 irreducible k-points): 12 s on 4 vCPUs (Intel Xeon).", "Together these used 7.6 vCPU-minutes."]}}